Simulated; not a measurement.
{"formula": "K2ZnH4", "space_group": "Pnma", "property": "orbital make-up of the electronic states", "method": {"name": "r²SCAN, with Löwdin's projections of the states", "program": "our DFT code", "known_error": "In our tests on 61 crystals, our DFT code and VASP agreed within 0.05 eV on a centre and 1 point on a share nine times in ten, but another choice of orbitals often changes a share by 10 to 60% of itself, and typically moves a centre by 0.1 eV, or by 0.3 for an early metal's d and 0.7 for a metal's p."}, "notes": ["Our DFT code projects the states on free atoms' orbitals, made orthogonal by Löwdin's method, and our own script averages over energy, so counts and shares are approximate.", "A shell's centre is the mean energy of the middle 80% of its filled states, over all its element's atoms, and its marks are the means around their 10% and 90% points. Its count includes its share of the bonds, so a formally empty shell has one too.", "In our tests against measurement (in arXiv:1505.05245 and arXiv:2007.11150), r²SCAN put the d states of Zn and Cd 1.6 to 3.2 eV too high.", "Energies are from the valence-band top, and states are counted down to −12 eV, or −17 for K 3p and Zn 3d. A shell may have gaps between its marks, so its centre is a mean and needn't be a level. Weight in a distant band can pull a mark far out, and the centre too.", "The shares of the highest filled and the lowest empty state are means over any states that are degenerate with them. Those within 0.3 eV can differ, since a flatter band nearby can outweigh that state.", "The remaining notes are on the crystal's structure and ground state.", "The gap in r²SCAN is typically 20 to 30% too narrow, by our tests."], "caution": "Some of these results are doubtful; see the notes after them.", "structure": {"cell": {"a": 7.74, "b": 5.769, "c": 10.156}, "sites": [["K", "4c", 0.0159, 0.25, 0.186], ["K", "4c", 0.3411, 0.25, 0.9064], ["Zn", "4c", 0.2621, 0.25, 0.5813], ["H", "4c", 0.194, 0.25, 0.4276], ["H", "4c", 0.4729, 0.25, 0.5906], ["H", "8d", 0.1842, 0.0181, 0.6534]], "relaxed_in": "r²SCAN", "starting_structure": "a calculated one from the Materials Project"}, "values": {"filled_shells": {"K 3p": {"electrons_per_atom": 6.0, "centre_eV": -12.66, "lower_mark_eV": -12.9, "upper_mark_eV": -12.5}, "Zn 3d": {"electrons_per_atom": 10.0, "centre_eV": -4.96, "lower_mark_eV": -5.2, "upper_mark_eV": -4.2}, "H 1s": {"electrons_per_atom": 1.6, "centre_eV": -1.32, "lower_mark_eV": -4.7, "upper_mark_eV": -0.3}}, "shares_within_0.3_eV_of_the_valence_band_top_percent": {"H 1s": 85, "Zn 3d": 7, "the rest": 7}, "shares_within_0.3_eV_of_the_conduction_band_bottom_percent": {"H 1s": 5, "the rest": 94}, "shares_of_the_highest_filled_state_percent": {"H 1s": 87, "Zn 3d": 7, "the rest": 6}, "shares_of_the_lowest_empty_state_percent": {"H 1s": 5, "the rest": 94}}, "ground_state": {"method": "r²SCAN", "program": "our DFT code", "energy_above_hull_meV_per_atom": 0, "magnetic_order": "none"}, "notes_on_the_results": {"notes": ["The highest energy at which K 3p holds most of the states is −12.39 eV, and the next band begins 7.20 eV above that.", "The rest of the states lies in shells that aren't named, such as most elements' outer s, or in no orbital, as between the atoms. At the conduction-band bottom it is so large that the named shells are a poor description. Most metals' empty p shells aren't projected on, so their neighbours' counts and shares take in part of that weight."]}, "run_times": {"this_property": ["Our DFT code, r²SCAN single point with density of states (28 atoms, 60 k-points, 420-point k-mesh for the density of states): 34 s on 16 vCPUs (AMD EPYC)."]}}